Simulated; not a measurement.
{"formula": "DyAl3", "space_group": "P6_3/mmc", "property": "plasma frequency and Fermi velocity", "method": {"name": "r²SCAN", "program": "Our DFT code and BoltzTraP2 26.3.1", "known_error": "In our tests on 28 metals, its plasma frequencies missed the measured ones by 13% in the median and were mostly too high, most of all in the magnets Fe and FeSn, at 1.7 and 2.6 times the measured."}, "notes": ["BoltzTraP2 interpolated the bands from 416 irreducible k-points. The sums over the Fermi surface are at 300 K, without spin–orbit coupling. The plasma frequency is Drude's, unscreened. All electrons are taken to have one mean free path λ, which isn't calculated. Correlations that make electrons heavier are left out.", "The remaining notes are on the crystal's structure and ground state.", "Dy is calculated as trivalent, with its 4f electrons held in the core, so their moment and levels are left out. Its PAW file is pslibrary's, regenerated with an added f projector that was set by agreement with VASP."], "values": {"plasma_frequency_eV": 4.57, "rms_fermi_velocity_1e5_m_per_s": 8.09, "resistivity_times_mean_free_path_1e-16_ohm_m2": 20.4, "lowest_plasma_frequency_eV": 4.34, "highest_plasma_frequency_eV": 5.0, "resistivity_times_mean_free_path_along_best_axis_1e-16_ohm_m2": 18.2, "resistivity_times_mean_free_path_along_worst_axis_1e-16_ohm_m2": 21.8}, "structure": {"cell": {"a": 6.084, "c": 9.511}, "sites": [["Dy", "2a", 0, 0, 0], ["Dy", "2c", "1/3", "2/3", 0.25], ["Al", "6g", 0.5, 0, 0], ["Al", "6h", 0.8167, 0.6334, 0.25]], "relaxed_in": "r²SCAN", "starting_structure": "a calculated one from the Materials Project"}, "ground_state": {"method": "r²SCAN", "program": "our DFT code", "energy_above_hull_meV_per_atom": 6, "magnetic_order_without_4f_moments": "none"}, "notes_on_the_results": {"notes": ["The plasma frequency is 4.34 eV in the ab plane and 5.00 along c, with a root mean square of 4.57. On their own k-mesh, these sums have 0.23 states per eV and atom at the Fermi level.", "The resistivity times λ is 21.8 × 10⁻¹⁶ Ω m² in the ab plane and 18.2 along c, with a harmonic mean of 20.4.", "The remaining notes are on the crystal's structure and ground state.", "The crystal lies 6 meV per atom above another structure of this formula, one from the Materials Project in space group P6_3/mmc too but with its atoms arranged differently."]}, "run_times": {"this_property": ["Our DFT code, r²SCAN single point with band energies, 7 runs (16 atoms, 196 k-points): from 8 s (bands at 30 k-points) to 16 s (bands at 320 k-points) on 16 vCPUs (AMD EPYC), summing to 89 s.", "BoltzTraP2, band interpolation and Boltzmann transport, 4 runs (16 atoms): from 6 s (5 bands, 30 irreducible k-points) to 11 s (7 bands, 416 irreducible k-points) on 4 vCPUs (Intel Xeon), summing to 33 s.", "Together these used 26 vCPU-minutes."]}}